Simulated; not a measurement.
{"material": "amorphous Hf₈₃Lu₁₂Al₅ oxynitride with 50% N", "nominal_atomic_percent": {"Al": 1.97, "Hf": 32.78, "Lu": 4.74, "N": 30.25, "O": 30.25}, "how_its_cells_were_made": "The learned potential PET-MAD-S 1.6 cooled 6 melts of about 102 atoms (starting temperature 4400 to 4500 K) at 97 to 99 K/ps, with its pressure corrected to DFT's, to 45% of their starting temperature, and then to 300 K in a few ps. VASP, in r²SCAN+rVV10 without spin, then relaxed each glass's atoms and volume at 0 K. Springs kept the hot anions from pairing. So fast a quench leaves more disorder than a real glass has, and the composition may really crystallise or unmix.", "cell": "Number 2 of 6. One cell's values scatter about the glass's.", "atoms_in_the_cell": {"Al": 2, "Hf": 34, "Lu": 5, "N": 31, "O": 32}, "structure": {"method": "A learned potential's quench, last relaxed in r²SCAN+rVV10 by our DFT code.", "cubic_cell_side_angstrom": 10.991, "positions_angstrom": {"Al": [[0.66, 4.91, 3.08], [5.02, 9.37, 0.21]], "Hf": [[8.56, 6.04, 4.22], [6.86, 0.95, 2.15], [1.64, 9.97, 1.36], [7.73, 1.31, 7.88], [9.19, 5.94, 9.34], [7.39, 7.06, 7.09], [0.21, 5.25, 5.84], [5.88, 1.49, 5.23], [6.03, 3.27, 10.74], [10.93, 3.11, 8.98], [1.22, 2.9, 0.79], [5.26, 4.57, 6.57], [8.53, 4.12, 6.72], [3.15, 3.65, 9.03], [9.06, 9.4, 2.76], [2.01, 9.7, 9.19], [9.24, 2.15, 4.11], [10.44, 8.14, 7.2], [7.77, 9.96, 5.64], [3.65, 6.81, 1.63], [7.44, 6.82, 1.3], [4.07, 9.98, 4.04], [6.16, 4.05, 3.12], [3.0, 7.08, 6.77], [10.46, 8.04, 0.26], [10.74, 10.97, 5.74], [9.62, 0.28, 0.17], [4.83, 9.65, 7.22], [3.35, 4.58, 3.98], [3.85, 1.45, 1.41], [4.83, 0.54, 9.71], [9.05, 4.16, 1.01], [2.88, 1.32, 6.94], [7.75, 9.29, 9.43]], "Lu": [[0.82, 8.07, 4.0], [5.41, 6.38, 9.66], [1.82, 6.41, 9.73], [5.36, 7.15, 4.44], [1.74, 1.81, 3.67]], "N": [[4.83, 5.61, 2.75], [6.87, 5.47, 5.38], [3.95, 5.76, 5.49], [9.27, 6.47, 6.34], [8.87, 0.88, 5.79], [9.3, 6.3, 0.44], [1.04, 7.15, 6.09], [6.48, 0.01, 6.92], [8.86, 0.42, 2.1], [4.86, 3.32, 4.7], [9.93, 9.31, 4.87], [10.71, 7.39, 9.16], [3.43, 10.9, 8.27], [2.96, 8.1, 8.59], [5.56, 0.09, 0.79], [3.89, 8.64, 5.65], [6.41, 10.78, 3.98], [3.26, 10.08, 0.0], [7.91, 5.04, 2.5], [1.66, 0.99, 1.53], [7.81, 7.71, 3.14], [1.41, 4.03, 4.6], [10.86, 8.84, 2.16], [5.52, 2.72, 1.71], [8.48, 8.93, 7.49], [8.66, 9.15, 0.38], [1.38, 4.16, 10.13], [3.9, 2.27, 10.45], [5.72, 9.55, 9.36], [10.77, 3.7, 2.02], [9.52, 3.97, 4.96]], "O": [[2.17, 9.66, 3.33], [1.64, 7.78, 0.44], [10.77, 1.87, 10.6], [2.05, 6.09, 2.77], [6.38, 1.81, 9.3], [7.53, 7.25, 9.36], [10.65, 6.16, 3.87], [7.61, 5.17, 8.15], [4.05, 2.88, 7.23], [9.41, 4.09, 10.01], [3.78, 0.91, 3.38], [10.53, 4.72, 7.71], [1.65, 0.74, 5.56], [1.61, 2.33, 8.13], [4.28, 0.28, 5.79], [0.3, 10.07, 10.65], [8.58, 0.22, 9.43], [5.36, 6.63, 7.52], [7.87, 2.52, 0.62], [6.85, 2.84, 6.64], [9.32, 2.53, 7.82], [10.82, 1.01, 3.95], [2.72, 5.37, 7.99], [2.71, 3.28, 2.19], [6.69, 5.16, 0.09], [4.41, 8.37, 2.83], [5.55, 7.7, 0.57], [5.12, 4.33, 9.05], [3.63, 5.91, 10.84], [6.49, 8.4, 5.84], [7.25, 2.34, 3.78], [0.47, 9.98, 7.5]]}}, "density": {"method": "The volume that VASP's r²SCAN+rVV10 gave after the learned potential's quench.", "known_error": "It was 4% from the measured density (root mean square) in 45 oxide glasses and dense films.", "g_per_cm3": 9.93}, "thermal_conductivity": {"method": "Calculated by the harmonic theory of Allen and Feldman, in r²SCAN+rVV10 without spin, by our plane-wave PAW DFT code. That relaxed the cell's atoms again at its volume, to 0.003 eV/Å, and found its force constants by perturbation theory, at 500 eV and Γ. They were interpolated to 4×4×4 wavevectors, with the long-ranged forces of the Born charges. A mode's diffusivity sums its couplings to the others by the heat flux, and we gave that sum's delta function a Gaussian's standard deviation of 1.1 meV, which is four spacings of the lower half of the modes. The modes have Bose–Einstein statistics, and the structure is frozen at every temperature. Anharmonicity, the long free paths of sound waves, any electrons' heat and a film's interfaces are left out.", "known_error": "It usually reads low, and it failed its check on films. For about 55 bulk oxide glasses at room temperature, it gave a median 0.8 of the measured value, and 0.65 to 1.1 for eight in ten. About a quarter of those were measured as diffusivities, which we multiplied by our own heat capacities. For 19 oxide and nitride films the median was 0.8 too, but that range was 0.5 to 1.6, and it predicted the changes between one laboratory's films no better than assuming none. In–Zn and In–Ga–Zn oxides read 0.45 to 0.75, and no oxide of Hf or Zr could be checked. Other temperatures are nearly unchecked, and the cold values can be much lower still, as Si₃N₄'s was at 100 K.", "at_300_k_w_per_m_k": 0.797, "along_x_y_and_z_at_300_k_w_per_m_k": [0.771, 0.818, 0.803], "by_temperature_w_per_m_k": {"100 K": 0.403, "150 K": 0.543, "200 K": 0.653, "250 K": 0.736, "300 K": 0.797, "400 K": 0.875, "500 K": 0.919, "600 K": 0.946}}, "dielectric_response": {"method": "Perturbation theory in r²SCAN+rVV10 by our DFT code, on a shifted 2×2×2 mesh, with the ions' part from the harmonic modes at Γ. One soft mode can dominate that part in a cell.", "known_error": "These weren't themselves checked against measurements. In 356 oxide cells both constants were a median 2% above those of a method in VASP, whose static constant erred by about 25% against measured oxides. That one was 1.6 to 1.8 times too high for five of nine films with much La or Zr, and only 0.4 to 0.6 of the four highest measured constants, those of Nb₂O₅, SrTa₂O₆, LaLuO₃ and a bismuth borate.", "electronic_dielectric_constant": 5.95, "static_dielectric_constant": 31.1, "mean_born_charges_e": {"Al": 2.83, "Hf": 4.91, "Lu": 3.82, "N": -3.33, "O": -2.76}}, "run_times": ["r²SCAN+rVV10 relaxation, perturbation theory with a field and Allen–Feldman sums in our DFT code (104 atoms): 989 s on 16 vCPUs (AMD EPYC)."]}